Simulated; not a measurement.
{"reaction": "SiMe3(OEt) + H2O → SiMe3(OH) + EtOH", "what": "Exchange of OEt in ethoxytrimethylsilane with H2O, in the gas", "ligands": {"Me": "methyl", "OEt": "ethoxo", "OH": "hydroxo"}, "about": "Each species is calculated as one uncharged molecule in vacuum, in its lowest form found, whatever its form in a real solid, liquid or vapour. Molecules are chosen to fill series, and some have never been made.", "series": ["Exchange of X in SiMe3X with H2O, in the gas", "Exchange of OEt in SiMe3(OEt) with a co-reactant, in the gas"], "method": {"program": "The DFT code, in Gaussian basis sets, with all electrons and scalar relativity (X2C).", "structures": "Shapes, conformers and spins were searched with the learned potential OrbMol-v2. The lowest few of each spin were then relaxed in PBE0-D3(BJ), which also gave the harmonic vibrations. That used x2c-TZVPPall on C and H, and the energies' basis on other atoms.", "energies": "Single points on those structures, each with a search for lower electronic states, in x2c-TZVPPall (quadruple zeta from K on) with added diffuse functions, and with no counterpoise correction. Open shells are unrestricted, and so is a singlet where that lowers it. Each species has the spin that is lowest in ωB97M-V, which is the main method. ωB97M(2) is a double hybrid.", "CCSD(T)": "On restricted Hartree–Fock orbitals, in x2c-TZVPPall, plus MP2's change on going to x2c-QZVPPall with added diffuse functions. Hf to Hg instead have cc-pwCVTZ-PP and cc-pwCVQZ-PP, with core potentials. The valence is correlated, with any shells just under it, and the rest is frozen. It isn't extrapolated to a complete basis.", "thermal_terms": "An ideal gas at 1 bar, of rigid rotors with PBE0-D3(BJ)'s unscaled harmonic vibrations. The entropy of modes under about 100 cm⁻¹ is damped by Grimme's formula. Only one conformer counts, so entropies and free energies of floppy molecules are rough. All the methods share these terms, and the spin–orbit shift.", "charges_and_bond_orders": "Intrinsic charges and spin populations come from the DFT code's own form of intrinsic atomic orbitals, and bond orders are Wiberg–Mayer indices in similar orbitals.", "spin_orbit_coupling": "Only degenerate radicals' first-order lowering is counted, from their PBE0 orbitals, or for a free atom from the DFT code's built-in PBE atom."}, "check_against_measurements": "This reaction counts as unchecked, as the check had too few cases like it. On 30 measured exchange enthalpies (nearly all the mean, per ligand, of replacing all of a centre's halides, methyls or hydrides with HF or water), ωB97M-V is off by a mean of 5 kJ/mol (11%), and passes the marks that were set beforehand.", "check_of_the_search": "Of 139 random reactions that were searched again, with 2.5 times the effort and other random starts, 0 of 263 species and 2 of 32 saddles came out over 4 kJ/mol lower. The largest fall in a barrier was 41 kJ/mol (13%). The reaction enthalpies moved by a mean of 0.1 kJ/mol (0.04%). That leaves out 1 whose repeat hadn't ended.", "products_less_reactants": {"enthalpy_at_298_K_kJ_per_mol": {"ωB97M-V": 5.5, "PBE0-D3(BJ)": 4.9, "r²SCAN-D4": 4.2, "ωB97M(2)": 5.9, "CCSD(T)": 7.1}, "agreement": "The 5 values agree on its sign. They span 3 kJ/mol, or 53% of ωB97M-V's.", "its_parts_kJ_per_mol": {"ωB97M-V electronic energy": 4.5, "spin–orbit shift": 0.0, "PBE0-D3(BJ) zero-point energy": 4.4, "heating to 298 K": -3.5}, "PBE0-D3(BJ)_entropy_at_298_K_J_per_mol_K": 21, "ωB97M-V_Gibbs_energy_at_1_bar_kJ_per_mol": {"298 K": -1, "500 K": -7, "700 K": -14}, "D3(BJ)_dispersion's_part_of_PBE0's_value_kJ_per_mol": 5.6}, "barrier": {"path": "One step, in the reactant's spin, in which one molecule of the co-reactant binds to the centre, and passes a hydrogen to the leaving ligand's donor atom. No other mechanism was searched, and one may be faster. Any complex of the two reactants isn't calculated here. Where a Lewis acid meets a base such as NH3 or H2O, the barrier from their complex can be higher by 100 kJ/mol or more.", "search": "It's the lowest found in 24 tries with the learned potential OrbMol-v2, refined in PBE0-D3(BJ). Only the potential's own saddle, which lies close by, was followed downhill to both sides.", "check_against_measurements": "This kind of step is unchecked, as the check had no such case. A check on 9 measured activation energies (of β-hydride elimination from alkyls of B, Al and Ga, and of the decay of SiH4, Si2H6 and GeH4) missed its marks, as only 5 gave a saddle in PBE0. With ωB97M-V added for such saddles, 9 of the same cases give one, and ωB97M-V is off by a mean of 10 kJ/mol (6.3%), and most on Si2H6, whose saddle lies under its products. Its changes between like molecules are 83% off, and too few are clear for a verdict.", "from_the_separate_reactants_to_the_saddle_without_tunnelling": {"enthalpy_at_298_K_kJ_per_mol": {"ωB97M-V": 120.4, "PBE0-D3(BJ)": 116.9, "r²SCAN-D4": 112.7, "ωB97M(2)": 124.5, "CCSD(T)": 125.5}, "agreement": "The 5 values agree on its sign. They span 13 kJ/mol, or 11% of ωB97M-V's.", "its_parts_kJ_per_mol": {"ωB97M-V electronic energy": 123.0, "spin–orbit shift": 0.0, "PBE0-D3(BJ) zero-point energy": 3.9, "heating to 298 K": -6.5}, "PBE0-D3(BJ)_entropy_at_298_K_J_per_mol_K": -161, "ωB97M-V_Gibbs_energy_at_1_bar_kJ_per_mol": {"298 K": 168, "500 K": 201, "700 K": 234}, "D3(BJ)_dispersion's_part_of_PBE0's_value_kJ_per_mol": -9.5}, "saddle_in_PBE0-D3(BJ)": {"imaginary_wavenumber_cm⁻¹": 501, "breaking": [{"bond": "O–H", "length_Å": 1.348, "order": 0.29}, {"bond": "Si–O", "length_Å": 1.91, "order": 0.45}], "forming": [{"bond": "O–H", "length_Å": 1.079, "order": 0.53}, {"bond": "Si–O", "length_Å": 1.943, "order": 0.42}], "moving_hydrogen's_intrinsic_charge_e": 0.39, "centre's_intrinsic_charge_e": 1.37, "atoms_Å": "Si 0.000 0.000 0.000; C 1.228 -0.651 -1.272; H 1.344 0.052 -2.099; H 2.211 -0.850 -0.842; H 0.854 -1.587 -1.701; C 0.516 1.383 1.156; H 0.477 2.353 0.659; H 1.516 1.213 1.555; H -0.164 1.425 2.012; C -1.190 0.925 -1.175; H -1.678 0.257 -1.891; H -1.971 1.482 -0.650; H -0.614 1.655 -1.752; C -3.435 -1.753 1.793; C -2.695 -0.608 1.148; O -1.465 -1.069 0.601; H -3.633 -2.541 1.066; H -2.859 -2.178 2.617; H -4.389 -1.403 2.192; H -3.270 -0.182 0.326; H -2.500 0.190 1.872; O 0.621 -1.306 1.298; H -0.709 -1.514 1.229; H 1.186 -1.988 0.935"}}, "rates": {"method": "Transition-state theory for this one path, with no tunnelling or recrossing, for a free precursor molecule in 100 Pa of the co-reactant. It's capped where the step or its reverse would outrun the collisions of hard spheres 5 Å across. Where the two bind by over about 90 kJ/mol, most of the precursor can be held as their complex, and reacts more slowly than this. It's the forward rate alone, in the high-pressure limit, so a small molecule at a reactor's pressure can be far slower, and a surface far faster. The rates aren't checked against measurements, and an error of 10 kJ/mol changes one 8-fold at 300 °C. The methods share their entropies, whose error can be tenfold too, and isn't in the spread.", "200 °C": {"log10_of_the_rate_per_s": {"ωB97M-V": -11.8, "PBE0-D3(BJ)": -11.4, "r²SCAN-D4": -10.9, "ωB97M(2)": -12.2, "CCSD(T)": -12.3}, "spread_across_methods_in_powers_of_ten": 1.4, "in_ωB97M-V": {"set_by": "the saddle", "ΔH_kJ_per_mol": 120, "log10_of_the_prefactor_of_exp(−ΔH/RT)_per_s": 1.5}}, "300 °C": {"log10_of_the_rate_per_s": {"ωB97M-V": -9.4, "PBE0-D3(BJ)": -9.1, "r²SCAN-D4": -8.7, "ωB97M(2)": -9.8, "CCSD(T)": -9.8}, "spread_across_methods_in_powers_of_ten": 1.2, "in_ωB97M-V": {"set_by": "the saddle", "ΔH_kJ_per_mol": 120, "log10_of_the_prefactor_of_exp(−ΔH/RT)_per_s": 1.6}}, "400 °C": {"log10_of_the_rate_per_s": {"ωB97M-V": -7.7, "PBE0-D3(BJ)": -7.4, "r²SCAN-D4": -7.1, "ωB97M(2)": -8.0, "CCSD(T)": -8.1}, "spread_across_methods_in_powers_of_ten": 1.0, "in_ωB97M-V": {"set_by": "the saddle", "ΔH_kJ_per_mol": 121, "log10_of_the_prefactor_of_exp(−ΔH/RT)_per_s": 1.7}}}, "species": [{"species": "SiMe3(OEt)", "name": "ethoxytrimethylsilane", "formula": "C5H14OSi", "spin": "singlet", "starts_relaxed": {"by the learned potential": 32, "by DFT, until clearly higher": 3}, "in_PBE0-D3(BJ)": {"bonds_to_the_centre": [{"ligand": "Me", "count": 3, "distances_Å": {"Si–C": 1.87}, "bond_order": 0.85, "relaxed_force_constant_N_per_m": 284, "ligand's_intrinsic_charge_e": -0.32}, {"ligand": "OEt", "count": 1, "distances_Å": {"Si–O": 1.655}, "bond_order": 0.77, "relaxed_force_constant_N_per_m": 434, "ligand's_intrinsic_charge_e": -0.46}], "angles_degrees": {"C–Si–C": [109, 111], "C–Si–O": [105, 110]}, "centre's_charge_e": {"intrinsic": 1.39, "Bader": 2.97}, "dipole_moment_D": 0.94, "highest_filled_level_eV": -7.56, "orbital_gap_eV": 7.32, "zero_point_energy_kJ_per_mol": 476.3, "entropy_at_298_K_J_per_mol_K": 431, "strongest_harmonic_infrared_bands_[cm⁻¹,km/mol]": [[859, 210], [876, 125], [977, 99], [1157, 278], [1274, 131]], "atoms_Å": "Si 0.000 0.000 0.000; C 1.432 -0.939 -0.753; H 2.296 -0.283 -0.886; H 1.747 -1.771 -0.119; H 1.164 -1.343 -1.732; C 0.494 0.634 1.689; H 1.338 1.324 1.610; H 0.799 -0.179 2.352; H -0.332 1.166 2.165; C -0.539 1.396 -1.106; H -0.844 1.019 -2.084; H -1.387 1.929 -0.671; H 0.272 2.113 -1.256; C -2.707 -2.814 0.778; C -1.345 -2.174 0.883; O -1.324 -0.986 0.127; H -3.476 -2.138 1.154; H -2.939 -3.048 -0.262; H -2.743 -3.738 1.358; H -1.114 -1.959 1.935; H -0.577 -2.869 0.519"}}, {"species": "H2O", "name": "water", "formula": "H2O", "smiles": "O", "spin": "singlet"}, {"species": "SiMe3(OH)", "name": "hydroxytrimethylsilane", "formula": "C3H10OSi", "spin": "singlet", "starts_relaxed": {"by the learned potential": 24, "by DFT, until clearly higher": 1}, "in_PBE0-D3(BJ)": {"bonds_to_the_centre": [{"ligand": "Me", "count": 3, "distances_Å": {"Si–C": 1.87}, "bond_order": 0.85, "relaxed_force_constant_N_per_m": 286, "ligand's_intrinsic_charge_e": -0.32}, {"ligand": "OH", "count": 1, "distances_Å": {"Si–O": 1.661}, "bond_order": 0.79, "relaxed_force_constant_N_per_m": 433, "ligand's_intrinsic_charge_e": -0.47}], "angles_degrees": {"C–Si–C": [109, 111], "C–Si–O": [105, 110]}, "centre's_charge_e": {"intrinsic": 1.41, "Bader": 2.97}, "dipole_moment_D": 1.3, "highest_filled_level_eV": -7.99, "orbital_gap_eV": 7.66, "zero_point_energy_kJ_per_mol": 326.9, "entropy_at_298_K_J_per_mol_K": 370, "strongest_harmonic_infrared_bands_[cm⁻¹,km/mol]": [[743, 62], [858, 114], [888, 249], [929, 90], [1275, 119]], "atoms_Å": "Si 0.000 0.000 0.000; C 1.639 -0.864 0.254; H 2.250 -0.335 0.989; H 1.491 -1.885 0.611; H 2.212 -0.913 -0.675; C -0.991 0.028 1.575; H -0.461 0.569 2.361; H -1.182 -0.986 1.931; H -1.954 0.517 1.418; C 0.304 1.733 -0.632; H -0.638 2.258 -0.802; H 0.889 2.314 0.086; H 0.858 1.723 -1.574; O -0.938 -0.849 -1.076; H -0.595 -0.974 -1.959"}}, {"species": "EtOH", "name": "ethanol", "formula": "C2H6O", "smiles": "CCO", "spin": "singlet"}], "run_times": ["search over shapes, conformers and spins, with the learned potential OrbMol-v2, 4 runs (3 to 21 atoms): 13 to 142 s each on 4 vCPUs (AMD EPYC).", "PBE0-D3(BJ) relaxations and vibrations, in the DFT code (21 atoms): 62 s on 8 vCPUs (AMD EPYC).", "single points in four functionals, with PBE0's charges and bond orders, in the DFT code, 2 runs (21 to 24 atoms): 72 to 76 s each on 8 vCPUs (AMD EPYC).", "PBE0-D3(BJ) relaxations and vibrations, in the DFT code, 3 runs (3 to 15 atoms): 7 to 35 s each on 4 vCPUs (AMD EPYC).", "single points in four functionals, with PBE0's charges and bond orders, in the DFT code, 3 runs (3 to 15 atoms): 13 to 58 s each on 4 vCPUs (AMD EPYC).", "CCSD(T) in a triple-zeta basis, and MP2 in a quadruple-zeta one, in the DFT code, 2 runs (15 to 21 atoms): 36 to 178 s each on 16 vCPUs (AMD EPYC).", "CCSD(T) in a triple-zeta basis, and MP2 in a quadruple-zeta one, in the DFT code (3 atoms): 3 s on 4 vCPUs (AMD EPYC).", "CCSD(T) in a triple-zeta basis, and MP2 in a quadruple-zeta one, in the DFT code (9 atoms): 7 s on 8 vCPUs (AMD EPYC).", "search for the saddle point, with the learned potential OrbMol-v2 (24 atoms): 530 s on 4 vCPUs (AMD EPYC).", "PBE0-D3(BJ) saddle search and vibrations, in the DFT code (24 atoms): 99 s on 8 vCPUs (AMD EPYC).", "CCSD(T) in a triple-zeta basis, and MP2 in a quadruple-zeta one, in the DFT code (24 atoms): 244 s on 32 vCPUs (AMD EPYC)."]}